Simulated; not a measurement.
{"title": "XeF₂ breaking its Xe–F bond, on bare Pt(111)", "sort": "an etchant's dissociation", "process": "chemical etching, by neutral molecules or atoms in a vacuum, with no ions, light or solvent", "equation": "the surface + XeF₂(g) → F (on 1 Pt) + XeF (on 1 Pt)", "notation": "A star marks an atom that is bound to the rest of the solid, a dot a dangling bond, and (g) one molecule or atom in the gas.", "surface": "bare Pt(111).", "molecules": ["XeF₂, xenon difluoride"], "series": [{"series": "A molecule breaks one of its bonds on a bare surface (the surface: bare Pt(111))", "what_changes": "the etchant", "here": "XeF₂"}, {"series": "A molecule breaks one of its bonds on a bare surface (the etchant: XeF₂)", "what_changes": "the surface and its site", "here": "bare Pt(111)"}], "method": {"slab": "The slab was cut from the bulk crystal, with 4 atomic layers. The lowest 2 are held at the bulk's places. For this record DFT relaxed all but the 32 held atoms of the slab's 64 (Pt₆₄), in a periodic cell of 11.10 by 11.10 Å at 120° (1.07 nm²) that is 27.5 Å high.", "dft": "Plane-wave PAW DFT, with a cutoff of 570 eV (around which the plane waves fade out), a 3×3 mesh of k-points centred on Γ, Gaussian smearing of 0.2 eV and a dipole correction. Each gas is one molecule in a box, at the same cutoff. Structures were converged on r²SCAN+rVV10's own forces, to 0.03 eV/Å unless a doubt says otherwise, by our optimiser, in which a learned potential only chooses the next point. Each energy is then a single point with a search for lower electronic states, magnetic ones included. The values in rev-vdW-DF2 and RPBE are such single points on r²SCAN+rVV10's structures, and not those methods' own minima or saddles. RPBE has no dispersion term, so can put a state that dispersion binds, as it does a large adsorbed molecule, far too high.", "search": "Paths were searched with the potential PET-MAD (PET-MAD-S 1.6, learned from r²SCAN without spin), with D3(BJ) added. From 1 choice of reacting atoms it relaxed 80 poses with the bonds half made, tried to climb from 16 of them to saddles, and drove the bonds from 10 other starts, and found 10 paths, repeats included. 2 of the lowest paths were then tried in DFT. The record gives one that runs downhill from the gas if there is one, and otherwise the lowest, preferring those without side reactions. Each saddle has a negative curvature in DFT, and was followed down on both sides. A lower path, or another reaction altogether, may exist. Any barrier between the gas and the path's start wasn't searched for in DFT. Beside those counts, a second search from 32 new starts, with another learned potential, offered DFT one further path. The lowest product was sought from poses of the whole gas, and then by 405 relaxations in another learned potential, with the fragments set down at random sites or as in like cases' products. DFT relaxed 5 of the forms that those searches gave. The times that are listed leave out those searches' runs on the potentials.", "zero_point_terms": "They are harmonic, from the vibrations of 4 atoms at and around the reacting bonds, with all the others held.", "warnings": "The optimiser's points go through the program's interface for dynamics, which can warn of a trajectory's energy whenever the search jumps to an unrelated structure. A real change of electronic state at a given structure shows against its single point, and is then listed as a doubt."}, "known_errors": ["This sort of step hasn't been checked against measurements. Where 17 saddles from the same search were set against experiments, mostly for small molecules on silicon and metals, r²SCAN+rVV10's energy from the gas was off by 0.38 eV on average (70% of their mean size), and too low in 16. In a related check of 14 measured bonds of H, O, Cl and I atoms to metals, r²SCAN+rVV10 overbound by a mean 12% (28% in the four with a halogen), where RPBE erred by 5%.", "In a random 44 steps with a whole barrier, a harder search from another seed moved that by a mean 0.04 eV (3%), and lowered no highest saddle by over 0.05 eV, but in two it found only a barrier 0.3 or 0.5 eV (5 or 48%) higher. Of eight with a partial or stray path, it lowered one by 1.05 eV (75% of those barriers' mean). Of 11 with no barrier, it gave a saddle in one. ", "Energies are electronic ones, extrapolated to no smearing, with no zero-point, thermal or entropy terms and no spin–orbit coupling. They hold for this slab and coverage, and the slab's size wasn't varied for this case."], "doubts": ["Some of these results are doubtful; see the notes after them."], "reacting_bonds": {"mechanism_searched": "One Xe–F bond parts. The halves were drawn towards open atoms of the surface, but are free to end anywhere, or to part further.", "site_and_mechanism": "with only F drawn to Pt", "bonds_to_break": ["F66–Xe65"], "pairs_that_the_search_drew_together": ["Pt49–F66"]}, "outcome": "One saddle was found on the path.", "values": [{"quantity": "barrier", "definition": "The energy of the saddle less that of intermediate 1.", "eV": {"r²SCAN+rVV10": 0.05, "rev-vdW-DF2": 0.03, "RPBE": 0.12}, "agreement": "The slab's 2 methods with dispersion span 0.02 eV.", "zero_point_term_to_add_eV": {"r²SCAN+rVV10": -0.02}}, {"quantity": "saddle's energy from the gas", "definition": "The energy of the saddle less that of the reactants apart. It's negative where the saddle lies below the gas's level.", "eV": {"r²SCAN+rVV10": -0.45, "rev-vdW-DF2": -0.3, "RPBE": 0.36}, "agreement": "The slab's 2 methods with dispersion agree on the sign, and span 0.15 eV, or 33% of r²SCAN+rVV10's value. RPBE, without dispersion, has the opposite sign to r²SCAN+rVV10.", "zero_point_term_to_add_eV": {"r²SCAN+rVV10": -0.02}}, {"quantity": "reverse barrier", "definition": "The energy of the saddle less that of the path's end.", "eV": {"r²SCAN+rVV10": 1.0, "rev-vdW-DF2": 0.81, "RPBE": 0.8}, "agreement": "The slab's 2 methods with dispersion span 0.19 eV, or 19% of r²SCAN+rVV10's value.", "zero_point_term_to_add_eV": {"r²SCAN+rVV10": -0.02}}, {"quantity": "largest rise", "definition": "Each method's own largest rise from one state to a later one, between the reactants and the products, among the states that it calculated. In r²SCAN+rVV10 it's from intermediate 1 to the saddle.", "eV": {"r²SCAN+rVV10": 0.05, "rev-vdW-DF2": 0.03, "RPBE": 0.36}, "agreement": "The slab's 2 methods with dispersion span 0.02 eV.", "zero_point_term_to_add_eV": {"r²SCAN+rVV10": -0.02}}, {"quantity": "adsorption energy", "definition": "The energy of intermediate 1 less that of the reactants apart. It's negative where the gas binds, before it reacts. Only places near the reacting sites were searched.", "eV": {"r²SCAN+rVV10": -0.5, "rev-vdW-DF2": -0.34, "RPBE": 0.24}, "agreement": "The slab's 2 methods with dispersion agree on the sign, and span 0.16 eV, or 32% of r²SCAN+rVV10's value. RPBE, without dispersion, has the opposite sign to r²SCAN+rVV10.", "zero_point_term_to_add_eV": {"r²SCAN+rVV10": 0.0}}, {"quantity": "reaction energy", "definition": "The energy of the path's end less that of the reactants apart. It's negative where the step releases energy. The product is the minimum in which this path ends, and may not be the lowest.", "eV": {"r²SCAN+rVV10": -1.45, "rev-vdW-DF2": -1.11, "RPBE": -0.44}, "agreement": "The slab's 2 methods with dispersion agree on the sign, and span 0.34 eV, or 23% of r²SCAN+rVV10's value. RPBE, without dispersion, has the same sign as r²SCAN+rVV10.", "zero_point_term_to_add_eV": {"r²SCAN+rVV10": 0.0}}], "rate_constants": {"about": "log₁₀ of rates in s⁻¹ over one saddle at one site, by harmonic transition-state theory. Each takes its method's energies, and r²SCAN+rVV10's quantum vibrations of the atoms that the zero-point terms cover, with those under 50 cm⁻¹ raised to that. The spread is that of the methods with dispersion. It isn't the whole error, since tunnelling, other paths, anharmonic motion and the other atoms' entropy are left out. None is given where a barrier is too low for the theory, or from a molecule that the method binds by under 3kT. They haven't been checked against measurements, and aren't rates of growth or etching.", "tables": [{"of": "Backwards from the path's end over the saddle.", "rates": [{"celsius": 25, "log10_per_second": {"r²SCAN+rVV10": -3.7, "rev-vdW-DF2": -0.5, "RPBE": -0.4}, "spread_in_decades": 3.2}, {"celsius": 250, "log10_per_second": {"r²SCAN+rVV10": 3.5, "rev-vdW-DF2": 5.3, "RPBE": 5.4}, "spread_in_decades": 1.8}, {"celsius": 600, "log10_per_second": {"r²SCAN+rVV10": 7.3, "rev-vdW-DF2": 8.4, "RPBE": 8.4}, "spread_in_decades": 1.1}]}]}, "notes": ["Where two minima follow each other on the path, the saddle between them wasn't located. They can differ in conformation or in bonding.", "A separate search over sites and conformers found no product of this equation alone that lies more than 0.05 eV below this path's.", "In the potential, 10 of the 10 paths that were found reached the product with no saddle."], "states": {"about": "All of these are r²SCAN+rVV10's, unless a key names another method. An atom's number is its place in the cell, and a bonded neighbour is any atom within about 1.3 times the sum of the covalent radii, which at a saddle can be a mere contact. Energies count from the surface before the step, with any arriving gas far away. An imaginary wavenumber is from DFT's curvature along a direction that the optimiser's model gave, so its size is a lower limit. Atoms' moments are Hirshfeld's. Where a molecule has no bound empty level, its LUMO is a state of its box. A d band's centre is taken from 10 eV below the Fermi level to 5 eV above. The dipole is the whole cell's, and is positive where its positive end is on top.", "in_order": [{"state": "the surface before the step", "is": "a minimum", "bonded_neighbours_Å": {"Pt49": "9 Pt at 2.78 to 2.79"}, "bader_charges_e": {"Pt49": -0.05}, "work_function_eV": 5.82, "d_band_centres_from_the_fermi_level_eV": {"Pt49": -2.43}, "dipole_e_Å": 0.0}, {"state": "the arriving gas", "is": "a molecule of XeF₂", "lengths_Å": {"F66–Xe65": 1.99}, "bonded_neighbours_Å": {"Xe65": "F66 1.99, F67 1.99", "F66": "Xe65 1.99"}, "bader_charges_e": {"Xe65": 1.21, "F66": -0.6}, "homo_lumo_gap_eV": {"r²SCAN+rVV10": 4.71}}, {"state": "the path's start", "is": "a minimum", "energy_eV": -0.5, "lengths_Å": {"F66–Xe65": 2.07, "Pt49–F66": 2.39}}, {"state": "intermediate 1", "is": "a minimum", "energy_eV": -0.5, "lengths_Å": {"F66–Xe65": 2.07, "Pt49–F66": 2.39}, "bonded_neighbours_Å": {"Pt49": "9 Pt at 2.77 to 2.80", "Xe65": "F67 1.99, F66 2.07", "F66": "Xe65 2.07"}, "bader_charges_e": {"Pt49": 0.08, "Xe65": 1.15, "F66": -0.62, "sum over the atoms from the gas": -0.05}, "work_function_eV": 5.58, "dipole_e_Å": 0.14}, {"state": "the saddle", "is": "a saddle", "energy_eV": -0.45, "lengths_Å": {"F66–Xe65": 2.29, "Pt49–F66": 2.12}, "imaginary_wavenumber_per_cm": 110, "bonded_neighbours_Å": {"Pt49": "F66 2.12, 9 Pt at 2.74 to 2.83", "Xe65": "F67 2.07, F66 2.29", "F66": "Pt49 2.12, Xe65 2.29"}, "bader_charges_e": {"Pt49": 0.19, "Xe65": 0.88, "F66": -0.6, "sum over the atoms from the gas": -0.27}, "moments_muB": {"cell": 0.08, "Pt49": 0.03, "Xe65": 0.14, "F66": 0.02}, "work_function_eV": 6.02, "dipole_e_Å": -0.12}, {"state": "the path's end", "is": "a minimum", "energy_eV": -1.45, "lengths_Å": {"F66–Xe65": 3.2, "Pt49–F66": 1.95}, "bonded_neighbours_Å": {"Pt49": "F66 1.95, 9 Pt at 2.79 to 2.82", "Xe65": "F67 2.12, Pt52 2.67", "F66": "Pt49 1.95"}, "bader_charges_e": {"Pt49": 0.32, "Xe65": 0.66, "F66": -0.58, "sum over the atoms from the gas": -0.5}, "work_function_eV": 7.06, "dipole_e_Å": -0.73, "other_bonds_since_the_reactants": "Pt52–Xe65 formed"}]}, "structures": {"about": "Positions in Å of the reacting groups and the atoms that hold them, with the vacuum along +z. The minima and saddles are r²SCAN+rVV10's. The slab is periodic in its plane, so two bonded atoms may be printed a cell apart.", "the path's start": "Pt49 0.00 6.43 12.80; Pt52 1.40 4.01 12.78; Xe65 0.04 4.53 16.21; F66 0.00 6.33 15.19; F67 0.08 2.82 17.23", "the saddle": "Pt49 -0.05 6.45 12.82; Pt52 1.37 4.01 12.78; Xe65 1.28 4.54 15.96; F66 0.15 6.23 14.92; F67 2.25 3.11 17.11", "the path's end": "Pt49 -0.01 6.43 12.85; Pt52 1.40 3.99 12.90; Xe65 1.48 3.84 15.57; F66 -0.06 6.53 14.80; F67 1.49 3.77 17.69"}, "notes_on_the_results": {"doubts": ["The program warned of the electronic state or energy of the surface before the step (unconfirmed nonmagnetic state).", "The program warned of the electronic state or energy of the path's start (unconfirmed nonmagnetic state).", "The program warned of the electronic state or energy of intermediate 1 (unconfirmed nonmagnetic state).", "The single point of the saddle has a force of 0.20 eV/Å, where the run that made its structure had 0.02. That run had no spin, and the single point has moments.", "The program warned of the electronic state or energy of the path's end (unconfirmed nonmagnetic state)."]}, "run_times": ["search for the step's paths with the learned potential PET-MAD and D3(BJ) (67 atoms): 575 s on 16 vCPUs (AMD EPYC).", "starts for a second search with the learned potential PET-MAD and D3(BJ) (67 atoms): 173 s on 8 vCPUs (Intel Xeon).", "searches for saddles and their ends with a learned potential, and not DFT (67 atoms): 51 s on one shared H100.", "single points on a second search's paths with the learned potential PET-MAD and D3(BJ) (67 atoms): 31 s on 4 vCPUs (AMD EPYC).", "r²SCAN+rVV10 relaxation, with the learned potential PET-MAD choosing the steps, 6 runs (64 to 67 atoms): 297 to 499 s each on 16 vCPUs (AMD EPYC 9755, Intel Xeon 6975P-C, Intel Xeon Platinum 8488C).", "r²SCAN+rVV10 single point, with a search for lower electronic states, 10 runs (64 to 67 atoms): 1,985 to 4,365 s each on 16 vCPUs (AMD EPYC, AMD EPYC 9755, Intel Xeon, Intel Xeon 6975P-C).", "r²SCAN+rVV10 relaxation of a molecule in the DFT code, with the learned potential PET-MAD choosing the steps (3 atoms): 23 s on 8 vCPUs (AMD EPYC).", "r²SCAN+rVV10 single point of a molecule in the DFT code, with a search for lower electronic states (3 atoms): 21 s on 8 vCPUs (AMD EPYC).", "r²SCAN+rVV10 search for saddles and their ends in the DFT code, with the learned potential PET-MAD choosing the steps (67 atoms): 3,516 s on 16 vCPUs (AMD EPYC).", "rev-vdW-DF2 single point of a molecule in the DFT code, with a search for lower electronic states (3 atoms): 26 s on 8 vCPUs (Intel Xeon).", "RPBE single point of a molecule in the DFT code, with a search for lower electronic states (3 atoms): 15 s on 8 vCPUs (Intel Xeon).", "rev-vdW-DF2 single point, with a search for lower electronic states (64 atoms): 734 s on 16 vCPUs (AMD EPYC 9755).", "RPBE single point, with a search for lower electronic states (64 atoms): 692 s on 16 vCPUs (Intel Xeon).", "rev-vdW-DF2 single points on 3 structures in the DFT code, with a search for lower electronic states (67 atoms): 858 s on 32 vCPUs (Intel Xeon).", "RPBE single points on 3 structures in the DFT code, with a search for lower electronic states (67 atoms): 1,169 s on 32 vCPUs (Intel Xeon).", "r²SCAN+rVV10 force constants by finite differences in the DFT code, 4 runs (64 to 67 atoms): 330 to 2,422 s each on 16 vCPUs (AMD EPYC, Intel Xeon).", "r²SCAN+rVV10 force constants by finite differences in the DFT code (3 atoms): 111 s on 8 vCPUs (Intel Xeon)."]}